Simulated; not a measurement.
{"formula": "Sc2Te3", "space_group": "C2/m", "property": "Seebeck coefficient against doping and temperature", "of": {"carriers": "electrons"}, "method": {"name": "Boltzmann equation at a constant relaxation time, on r²SCAN's bands with spin–orbit coupling and without rVV10", "program": "The DFT code and BoltzTraP2 26.3.1", "known_error": "In our tests on six undoped semimetals at 300 K, it had the wrong sign in four, and missed the measured coefficients by 9 to 177 μV/K. In later tests with the DFT code on ScAs and WSi₂, whose bands overlap by over 1 eV, it had the right signs, and missed their small coefficients by up to 7 μV/K. In our tests on 18 doped crystals with gaps under 1 eV in r²SCAN, it missed 76 measured coefficients by 24 μV/K in the median, and nine in ten by under 100."}, "notes": ["BoltzTraP2 interpolated the bands from 472 k-points that symmetry leaves distinct, and misses further points near the edges by about 2 meV.", "Each mass is that of one parabolic band with as many electrons and the same conductivity or Seebeck coefficient. Those are of the electrons alone, and count the undoped crystal's own among them.", "The values without an axis are for grains of all orientations side by side. In so low a symmetry the axes are the conductivity's principal ones, which are found anew at each doping and temperature.", "While one sign of carrier conducts, the coefficient depends on how the relaxation time changes with energy, and not on its length. The second set of values has scattering in proportion to the density of states, which in doped crystals missed measurements by more, nearly always falling short, and sometimes had the wrong sign. Among undoped semimetals it had the measured sign in CoSi, NbP, NbAs, TaAs and ScAs, but on r²SCAN's bands not in Fe₂VAl.", "Doping only moves the Fermi level in the static crystal's bands, which is crude at 10²¹ per cm³. Phonon drag and polarons are left out, and whether the crystal can be so doped or so heated isn't calculated.", "The remaining notes are on the crystal's structure and ground state.", "With spin–orbit coupling a gap in r²SCAN+rVV10 is usually too narrow, so it needn't be nearer the real one than the gap without."], "caution": "Some of these results are doubtful; see the notes after them.", "structure": {"cell": {"a": 7.126, "b": 12.337, "c": 7.16, "beta": 109.52}, "sites": [["Sc", "2a", 0, 0, 0], ["Sc", "2d", 0, 0.5, 0.5], ["Sc", "4g", 0, 0.3355, 0], ["Te", "4i", 0.2483, 0, 0.7453], ["Te", "8j", 0.2491, 0.3336, 0.7496]], "relaxed_in": "r²SCAN+rVV10", "starting_structure": "a calculated one from the Alexandria database"}, "values": {"net_doping_per_cm3": [1e+18, 1e+19, 1e+20, 1e+21], "seebeck_coefficient_microvolt_per_K": {"300 K": [-22, -51, -113, -30], "600 K": [-18, -34, -122, -61], "900 K": [-15, -23, -92, -89]}, "seebeck_coefficient_with_scattering_by_density_of_states_microvolt_per_K": {"300 K": [69, 64, -31, -7], "600 K": [64, 62, 25, -19], "900 K": [58, 57, 44, -24]}, "seebeck_coefficient_by_axis_microvolt_per_K": {"best conducting": {"300 K": [-25, -52, -113, -34], "600 K": [-24, -41, -129, -65], "900 K": [-20, -29, -102, -90]}, "second": {"300 K": [-30, -60, -108, -26], "600 K": [-14, -29, -114, -59], "900 K": [-6, -14, -81, -87]}, "third": {"300 K": [-11, -39, -120, -27], "600 K": [-17, -31, -121, -59], "900 K": [-18, -26, -91, -88]}}, "conductivity_over_relaxation_time_1e18_per_ohm_m_s": {"300 K": [3.1, 3.2, 7.3, 49], "600 K": [6.2, 6.3, 8.7, 47], "900 K": [10, 10, 11, 44]}, "conductivity_over_relaxation_time_by_axis_1e18_per_ohm_m_s": {"best conducting": {"300 K": [3.3, 3.4, 8.1, 57], "600 K": [6.6, 6.6, 9.5, 55], "900 K": [11, 11, 12, 51]}, "second": {"300 K": [3.2, 3.4, 7.7, 45], "600 K": [6.4, 6.5, 8.8, 43], "900 K": [10, 10, 11, 41]}, "third": {"300 K": [2.7, 2.8, 6.2, 45], "600 K": [5.7, 5.7, 7.8, 43], "900 K": [9.1, 9.1, 10, 40]}}, "undoped_seebeck_coefficient_microvolt_per_K": {"300 K": -19, "600 K": -17, "900 K": -14}, "undoped_seebeck_coefficient_with_scattering_by_density_of_states_microvolt_per_K": {"300 K": 70, "600 K": 64, "900 K": 58}, "undoped_seebeck_coefficient_by_axis_microvolt_per_K": {"best conducting": {"300 K": -21, "600 K": -22, "900 K": -19}, "second": {"300 K": -26, "600 K": -13, "900 K": -5}, "third": {"300 K": -7, "600 K": -15, "900 K": -17}}, "undoped_conductivity_over_relaxation_time_1e18_per_ohm_m_s": {"300 K": 3.1, "600 K": 6.2, "900 K": 10}, "undoped_conductivity_over_relaxation_time_by_axis_1e18_per_ohm_m_s": {"best conducting": {"300 K": 3.3, "600 K": 6.6, "900 K": 11}, "second": {"300 K": 3.2, "600 K": 6.5, "900 K": 10}, "third": {"300 K": 2.7, "600 K": 5.7, "900 K": 9.1}}, "undoped_carriers_of_each_sign_per_cm3": {"300 K": 1.7e+19, "600 K": 3.8e+19, "900 K": 7e+19}, "fermi_level_above_the_conduction_band_bottom_eV": {"300 K": [0.0, 0.01, 0.08, 0.3], "600 K": [-0.02, -0.01, 0.05, 0.29], "900 K": [-0.05, -0.04, 0.02, 0.27]}, "conductivity_mass_in_electron_masses": {"300 K": [0.39, 0.39, 0.41, 0.57], "600 K": [0.44, 0.44, 0.45, 0.6], "900 K": [0.49, 0.49, 0.5, 0.64]}, "seebeck_mass_in_electron_masses": {"300 K": [1.0, 1.1, 1.1, 0.99], "600 K": [1.1, 1.1, 1.1, 1.1], "900 K": [1.1, 1.1, 1.1, 1.1]}, "highest_power_factor_over_relaxation_time_1e10_W_per_m_K2_s": {"300 K": 10, "600 K": 25, "900 K": 37}, "doping_at_that_power_factor_per_cm3": {"300 K": 2e+20, "600 K": 4e+20, "900 K": 6e+20}, "seebeck_coefficient_at_that_power_factor_microvolt_per_K": {"300 K": -94, "600 K": -109, "900 K": -111}, "with_a_coefficient_of_at_least_100_microvolt_per_K": {"highest_power_factor_over_relaxation_time_1e10_W_per_m_K2_s": {"300 K": 10}, "doping_at_that_power_factor_per_cm3": {"300 K": 1e+20}, "seebeck_coefficient_at_that_power_factor_microvolt_per_K": {"300 K": -101}}, "overlap_of_these_bands_eV": 0.07}, "ground_state": {"method": "r²SCAN+rVV10", "program": "dft", "energy_above_hull_meV_per_atom": 0, "magnetic_order": "none"}, "notes_on_the_results": {"notes": ["The undoped crystal's own electrons and holes change the coefficient by 10 μV/K or more up to 10²⁰ per cm³ at 300 K, up to 10²⁰ at 600 K and up to 10²⁰ at 900 K, and the second set's often at heavier doping and lower temperature too. Those values hang on the overlap, and on giving electrons and holes the same relaxation time. r²SCAN can close a real gap. HSE06 gives these bands a gap of 0.22 eV.", "The bands have an overlap of 0.07 eV, against a gap of 0.22 eV without spin–orbit coupling. A narrow gap or an overlap can change much with the method, and these results with it.", "Within 0.3 eV of their bottom, the conduction bands have minima at the zone-boundary point k = (0, 1, 0) (one valley), at the zone-boundary point k = (0.5, 0.5, −0.5) (2 valleys, 0.02 eV higher) and at a point near k = (0.67, 0, −0.35) (2 valleys, 0.25 eV higher). Here k is in the reciprocal axes of the conventional cell. Valleys with a barrier of under 15 meV between them count as one.", "The undoped values hang on the overlap, and the coefficient above all on the assumption that electrons and holes have the same relaxation time. At 300, 600 and 900 K the two sets disagree even in its sign, so the bands alone don't settle it.", "The highest power factor is sought among the dopings of 10¹⁷ to 10²¹ per cm³ that give the coefficient the carriers' own sign, and leave the Fermi level within 0.5 eV of the overlap. At 300 K its coefficient is under 100 μV/K in size, so the carriers' own conduction of heat would leave a poor thermoelectric.", "The remaining notes are on the crystal's structure and ground state.", "In r²SCAN+rVV10, a gap as narrow as this crystal's is often half the real one, or less.", "Spin–orbit coupling takes the ground state's density of states at the Fermi level from 0.00 to 0.02 per eV per atom."]}, "run_times": {"this_property": ["r²SCAN single point, 2 runs (10 atoms): 9 s (32 k-points) and 17 s (135 k-points) on 4 vCPUs (AMD EPYC).", "r²SCAN single point with band energies (10 atoms, 84 k-points, bands at 151 k-points): 14 s on 16 vCPUs (AMD EPYC).", "r²SCAN single point with band energies (10 atoms, 84 k-points, bands at 18 k-points): 16 s on 4 vCPUs (AMD EPYC).", "r²SCAN+SOC single point with band energies, 5 runs (10 atoms, 4×4×4 k-mesh): from 21 s (bands at 43 k-points) to 55 s (bands at 131 k-points) on 16 vCPUs (AMD EPYC), summing to 3.5 min.", "BoltzTraP2, band interpolation and Boltzmann transport (10 atoms, 7 bands, 472 irreducible k-points): 18 s on 4 vCPUs (Intel Xeon).", "BoltzTraP2, band interpolation and search for valleys (10 atoms, 7 bands, 472 irreducible k-points): 16 s on 4 vCPUs (Intel Xeon).", "Together these used 64 vCPU-minutes."]}}